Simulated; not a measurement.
{"formula": "BeGeN2", "space_group": "I-42d", "property": "point defect", "of": {"defect": "N vacancy"}, "method": {"name": "r²SCAN supercell at one k-point, searched from several starting structures in PBEsol, corrected for its size, and set against HSE06's band edges", "program": "VASP 6.6.1, with our DFT code for the band edges and the permittivity, and pydefect 0.10.1 for the correction", "known_error": "Seven anion vacancies' levels were 0.6 eV from measured ones on average; formation energies were 0.5 eV off for Schottky and Frenkel pairs, nearly all in halides, and a like calculation of neutral oxygen vacancies was 0.8 eV off."}, "notes": ["Charges from +3 to −3 were calculated, in a supercell of 96 atoms whose images lie 9.8 Å apart. There, at one mean-value k-point, away from Γ, VASP relaxed 19 defect structures with PBEsol, and then, with r²SCAN, the best at each charge that the defect held. A relaxation stops, often at its first step in the second functional, once it is predicted to gain under 4 meV more in the first or 8 meV in the second, and that gain is counted. One that runs out of steps may have up to 50 meV left. The size correction (after Kumagai and Oba) uses a static permittivity of 8.9 to 9.5 by axis.", "The remaining notes are on the crystal's structure and ground state.", "The gap in r²SCAN is typically 20 to 30% too narrow, by our tests."], "caution": "Some of these results are doubtful; see the notes after them.", "structure": {"cell": {"a": 4.177, "c": 8.429}, "sites": [["Be", "4a", 0, 0, 0], ["Ge", "4b", 0, 0, 0.5], ["N", "8d", 0.2321, 0.25, 0.125]], "relaxed_in": "r²SCAN", "starting_structure": "a calculated one from the Alexandria database"}, "values": {"host_band_gap_eV": 4.46, "stable_charges": [1, 0, -1], "transition_levels": [{"charges": "+1/0", "above_valence_band_eV": 3.13, "below_conduction_band_eV": 1.33}, {"charges": "0/-1", "above_valence_band_eV": 3.83, "below_conduction_band_eV": 0.63}], "formation_energy_with_fermi_level_at_valence_band_top_eV": {"+3": -0.22, "+2": -0.28, "+1": -0.3, "0": 2.83, "-1": 6.66, "-2": 11.81}, "formation_energy_with_fermi_level_in_mid_gap_eV": 1.93, "growth_for_these_energies": {"chemical_potentials_from_elements_at_0_K_eV": {"N": -0.76}, "in_equilibrium_with": ["elemental Ge", "solid Be₃N₂ from the Materials Project"]}, "unpaired_electrons": {"+1": 0, "0": 1, "-1": 0}, "capture_of_a_carrier": {"charge_before": 0, "captures": "hole", "zero_phonon_line_eV": 3.13, "relaxation_energy_eV": 0.66, "mean_phonon_energy_meV": 70, "huang_rhys_factor": 9.5, "classical_barrier_to_nonradiative_capture_eV": 2.29, "emission_peak_if_radiative_eV": 2.47, "emission_width_at_300_K_eV": 0.54}}, "ground_state": {"method": "r²SCAN", "program": "our DFT code", "energy_above_hull_meV_per_atom": 0, "magnetic_order": "none"}, "notes_on_the_results": {"notes": ["Aligned by the mean electrostatic potential, HSE06's valence-band top lies 0.60 eV below r²SCAN's, and its conduction-band bottom 0.07 eV above r²SCAN's, whose gap is 3.79 eV with the supercell's settings. Unless it is said below, a deep level stays put while those edges move, so its depth changes by that edge's shift.", "At a charge of +1, its 2 nearest Be (at first 1.77 Å away) move about 0.35 Å outwards, and its 2 nearest Ge (at first 1.86 Å away) move about 0.1 Å inwards. At a charge of 0, with one unpaired electron and 75% of the atoms' spin on two Ge and two N, its 2 nearest Be (at first 1.77 Å away) move about 0.25 Å outwards, and its 2 nearest Ge (at first 1.86 Å away) move about 0.1 Å inwards. At a charge of −1, its 2 nearest Be (at first 1.77 Å away) move about 0.15 Å outwards, and its 2 nearest Ge (at first 1.86 Å away) move about 0.15 Å inwards.", "At a charge of +3 it or the atoms near it can rearrange, but the best such structure that was found misses being stable by 0.08 eV where it comes nearest: its 2 nearest Be (at first 1.77 Å away) move about 0.4 Å outwards, and its 2 nearest Ge (at first 1.86 Å away) move about 0.35 Å outwards.", "By these energies the crystal can't form from N₂ at 1000 K and 1 bar (−1.03 eV for N), so the growth that needs the least of that gas is taken, whether or not it is the best.", "At a charge of 0 the defect can capture a hole from the valence-band top, which frees 3.13 eV. The atoms then move, by 1.8 amu^½ Å in mass-weighted distance, and give 0.66 eV to phonons, so the emission peaks at 2.47 eV. Of that relaxation, 0.19 eV is the correction for the cell's size, mostly for the ions' polarisation beyond it. The motion and its forces are only those within the cell. By the forces that set off that motion, the phonons' mean energy is 70 meV, and so the Huang–Rhys factor is 9.5. That makes the band 0.51 eV wide at half its height in the cold, and 0.54 eV at 300 K. The two states' parabolas cross 2.3 eV up, which is the classical barrier to capture without light. Any error in HSE06's gap passes into these energies. Stiff modes rule the phonons' mean energy, so the Huang–Rhys factor is a lower bound. In our tests in GaN, this method's emission peaks were 0.15 to 0.9 eV too low.", "With the Fermi level at the valence-band top, the formation energy is 17.21 eV at a charge of −3. By these runs that charge is never stable, and in a larger cell the defect may not keep it.", "With the Fermi level less than 0.30 eV above the valence-band top its energy is below zero, so it would form until it had pushed the Fermi level back.", "The size correction reaches 1.6 eV, so the energy at a charge of +3 is less sure. HSE06 often makes so wide a gap too narrow, by a few tenths of an eV or, in the widest, by over 2 eV, so levels may lie further from one edge or both than is given, and one just inside the true gap may be missed. The edges' error also passes into the formation energies of charged states, and of those with a shallow or localised carrier.", "Another form of this crystal is 3 meV per atom lower, so this one may be unstable to a distortion that this supercell can't hold."]}, "run_times": {"this_property": ["Our DFT code, r²SCAN single point (8 atoms, 128 k-points): 6 s on 4 vCPUs (AMD EPYC).", "Our DFT code, HSE06 single point with band energies (8 atoms, 75 k-points, bands at 1 k-point): 10 s on 16 vCPUs (AMD EPYC).", "Our DFT code, r²SCAN single point with band energies (8 atoms, 245 k-points, bands at 4 k-points): 4 s on 4 vCPUs (AMD EPYC).", "Our DFT code, r²SCAN DFPT Γ-point phonons, permittivity and Born charges with their ground state (8 atoms, 128 k-points, further k-points of its own for the field's response): 21 s on 4 vCPUs (AMD EPYC).", "pydefect, finite-size charge corrections, 24 runs: 2 to 4 s each on 4 vCPUs (AMD EPYC), summing to 58 s.", "Its runs, timed or not, include those on the perfect crystal, and any on an element, but not those behind its hull of competing phases."]}}